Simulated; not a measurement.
{"formula": "C13H16N2O6S", "space_group": "P1", "property": "effective masses", "method": {"name": "r²SCAN+rVV10 without spin–orbit coupling or phonons, as the bare bands' conductivity masses, averaged over each edge's carriers at 300 K", "program": "The DFT code and BoltzTraP2 26.3.1"}, "notes": ["A carrier's mass is the harmonic mean over directions.", "The distance to the next band is the least at one k-point, among the states within 0.1 eV of the edge.", "A density-of-states mass gives the effective density of states at 300 K, and can lie under the conductivity mass where a band isn't parabolic.", "Values are capped at 50 mₑ. A heavier mass is only rough, and the interpolation's noise can make it far too light.", "Coordinates of k are in the reciprocal axes of the conventional cell.", "The remaining notes are on the crystal's structure and ground state.", "In a crystal of molecules, the gap in r²SCAN+rVV10 was typically 35 to 45% narrower than by G₀W₀ in our tests."], "caution": "The crystal's structure or ground state is in some doubt; see the notes after the results.", "structure": {"cell": {"a": 7.259, "b": 10, "c": 10.28, "alpha": 74.97, "beta": 73.2, "gamma": 79.38}, "sites": [["C", "1a", 0, 0, 0], ["C", "1a", 0.0041, 0.1153, 0.0525], ["C", "1a", 0.0048, 0.4269, 0.3136], ["C", "1a", 0.0939, 0.2635, 0.701], ["C", "1a", 0.1154, 0.4999, 0.7889], ["C", "1a", 0.0469, 0.6509, 0.1366], ["C", "1a", 0.0799, 0.5657, 0.2769], ["C", "1a", 0.2591, 0.276, 0.7365], ["C", "1a", 0.2705, 0.3947, 0.7785], ["C", "1a", 0.2965, 0.5702, 0.2662], ["C", "1a", 0.3439, 0.543, 0.4062], ["C", "1a", 0.3165, 0.7225, 0.1897], ["C", "1a", 0.3755, 0.9736, 0.486], ["C", "1a", 0.4292, 0.4723, 0.1775], ["C", "1a", 0.5572, 0.7578, 0.5989], ["C", "1a", 0.5758, 0.8989, 0.4945], ["C", "1a", 0.6739, 0.0927, -0.0179], ["C", "1a", 0.6857, 0.9718, 0.561], ["C", "1a", 0.6849, 0.2093, 0.0273], ["C", "1a", 0.6969, 0.8812, 0.3499], ["C", "1a", 0.7789, 0.0957, 0.4664], ["C", "1a", 0.8335, 0.8561, 0.6134], ["C", "1a", 0.8313, 0.9902, 0.966], ["C", "1a", 0.8509, 0.2211, 0.0627], ["C", "1a", 0.9432, 0.3712, 0.7061], ["C", "1a", 0.9488, 0.4899, 0.7526], ["H", "1a", -0.0079, 0.6184, 0.3602], ["H", "1a", 0.0809, 0.1735, 0.6658], ["H", "1a", 0.0415, 0.2353, 0.4023], ["H", "1a", 0.1214, 0.5895, 0.8277], ["H", "1a", 0.0691, 0.5849, 0.0626], ["H", "1a", 0.2495, 0.6121, 0.4715], ["H", "1a", 0.2597, 0.7913, 0.2629], ["H", "1a", 0.329, 0.4354, 0.4624], ["H", "1a", 0.286, 0.9848, 0.5891], ["H", "1a", 0.3792, 0.1938, 0.7306], ["H", "1a", 0.3018, 0.914, 0.4453], ["H", "1a", 0.3985, 0.4061, 0.8063], ["H", "1a", 0.3942, 0.4883, 0.0778], ["H", "1a", 0.3847, 0.0763, 0.4161], ["H", "1a", 0.4174, 0.364, 0.2322], ["H", "1a", 0.427, 0.7644, 0.6839], ["H", "1a", 0.4942, 0.5594, 0.3907], ["H", "1a", 0.4655, 0.7402, 0.1339], ["H", "1a", 0.545, 0.081, 0.9555], ["H", "1a", 0.5525, 0.6748, 0.5497], ["H", "1a", 0.5792, 0.4924, 0.1556], ["H", "1a", 0.5643, 0.2907, 0.0355], ["H", "1a", 0.581, 0.0071, 0.6498], ["H", "1a", 0.6309, 0.8145, 0.3115], ["H", "1a", 0.7028, 0.9818, 0.2759], ["H", "1a", 0.734, 0.2803, 0.3632], ["H", "1a", 0.8734, 0.873, 0.7017], ["H", "1a", 0.8253, 0.9027, 0.9242], ["H", "1a", 0.8456, 0.8347, 0.35], ["H", "1a", 0.8631, 0.3097, 0.1006], ["H", "1a", 0.9659, 0.8458, 0.5305], ["H", "1a", 0.9013, 0.7072, 0.1462], ["O", "1a", 0.0971, 0.3256, 0.3886], ["O", "1a", 0.1497, 0.817, 0.8547], ["O", "1a", 0.2057, 0.2463, 0.0911], ["O", "1a", 0.2441, 0.0222, 0.1662], ["O", "1a", 0.3777, 0.9315, 0.9169], ["O", "1a", 0.5739, 0.5435, 0.8344], ["O", "1a", 0.6592, 0.2002, 0.4199], ["O", "1a", 0.7316, 0.2395, 0.6824], ["O", "1a", 0.7195, 0.4575, 0.5768], ["O", "1a", 0.7851, 0.6771, 0.8925], ["O", "1a", 0.8623, 0.413, 0.2785], ["O", "1a", 0.9557, 0.0972, 0.4356], ["N", "1a", 0.1646, 0.1288, 0.1057], ["N", "1a", 0.1968, 0.7462, 0.0907], ["N", "1a", 0.7324, 0.7313, 0.6527], ["N", "1a", 0.7845, 0.3556, 0.653], ["S", "1a", 0.1996, 0.8706, 0.9556], ["S", "1a", 0.7428, 0.6154, 0.7942]], "relaxed_in": "r²SCAN+rVV10", "starting_structure": "a measured one from the Crystallography Open Database"}, "values": {"electron_mass_mₑ": 11, "electron_masses_by_direction_mₑ": {"along a": 3.9, "at 18° from the normal to the ab plane": 44, "at 5° from the normal to the ac plane": "over 50"}, "electron_density_of_states_mass_mₑ": 7.5, "effective_density_of_conduction_states_at_300_K_per_cm3": 5.2e+20, "conduction_bottom_at": "zone-boundary point k = (0, 0.5, 0.5)", "distance_to_the_next_conduction_band_eV": 0.11, "hole_mass_mₑ": 39, "hole_masses_by_direction_mₑ": {"at 10° from [01−1]": 20, "at 15° from a": 44, "at 11° from [1−1−1]": "over 50"}, "hole_density_of_states_mass_mₑ": 14, "effective_density_of_valence_states_at_300_K_per_cm3": 1.3e+21, "valence_top_at": "zone-boundary point k = (0, 0.5, 0)", "distance_to_the_next_valence_band_eV": 0.02}, "ground_state": {"method": "r²SCAN+rVV10", "program": "dft", "energy_above_hull_meV_per_atom": 300, "magnetic_order": "none"}, "notes_on_the_results": {"notes": ["Electrons, whose edge lies at the zone-boundary point k = (0, 0.5, 0.5): 3.90 mₑ along a, 44.0 at 18° from the normal to the ab plane and 160 at 5° from the normal to the ac plane, with a harmonic mean of 10.5. Their density-of-states mass, with all bands and valleys, is 7.55 mₑ. At the edge's own wavevector, the next band lies 0.17 eV higher. Among the states within 0.1 eV of the edge, that vertical distance falls to about 0.11 eV.", "Holes, whose edge lies at the zone-boundary point k = (0, 0.5, 0): 19.8 mₑ at 10° from [01−1], 43.9 at 15° from a and 240 at 11° from [1−1−1], with a harmonic mean of 38.7. Their density-of-states mass, with all bands and valleys, is 13.9 mₑ. At the edge's own wavevector, the next band lies 0.08 eV lower. Among the states within 0.1 eV of the edge, that vertical distance falls to about 0.02 eV.", "The remaining notes are on the crystal's structure and ground state.", "The crystal's relaxation moved far from the starting structure.", "Its volume ends 6% smaller than in the measured structure from which it began. The calculation leaves out thermal and zero-point expansion."], "on_the_method": {"known_error": "We have no test on crystals of molecules or on bands as narrow as its electrons' and holes', whose masses depend strongly on the functional, and whose real carriers often hop as small polarons."}}, "run_times": {"this_property": ["r²SCAN+rVV10 single point with band energies, 5 runs (76 atoms, 18 k-points): from 27 s (bands at 1 k-point) to 4.1 min (bands at 320 k-points) on 16 vCPUs (Intel Xeon), summing to 13 min.", "BoltzTraP2, band interpolation and Boltzmann transport (76 atoms, 4 bands, 185 irreducible k-points): 3 s on 4 vCPUs (Intel Xeon).", "Together these used 3.4 vCPU-hours."]}}